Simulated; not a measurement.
{"formula": "MgV2O4", "space_group": "I4_1/a", "property": "phonon spectrum", "method": {"name": "harmonic phonons by finite displacements in r²SCAN+U", "program": "The DFT code for the forces and phonopy 4.13 for the interpolation, with our own scripts for the force constants and sums", "known_error": "In our tests of r²SCAN on magnetic insulators, mostly with a U, the highest optical frequency at Γ, without any longitudinal shift, was typically 1% from the measured one and at worst 35% (17 crystals), and the entropy, which lacks the spins' part, up to 22% too low (4)."}, "notes": ["The force constants are from frozen waves at 4 distinct wavevectors, on a superlattice that is at least 11 Å across.", "Its magnetic state has less symmetry than its space group, as has any distortion that comes with it, which can split modes, and where it makes two kinds of one named point, the softer is listed.", "The LO–TO splitting is from Born charges and ε∞ found by perturbation theory with PBEsol+U, on the crystal as relaxed in PBEsol+U, so the longitudinal modes and the highest frequency are less sure than the rest.", "The optical frequencies at Γ are without the shift of the longitudinal modes.", "The sums over the modes are given whether or not the crystal survives to each temperature, and leave out anharmonicity, thermal expansion and the spins' part.", "An instability between the calculated wavevectors could be missed, as could a weak one to a uniform strain.", "The Debye temperature is that of a Debye spectrum with the same mean frequency, and can lie far from the usual one, which rests on the sound waves.", "The dispersion's lines are in the reciprocal axes of the conventional cell, and run from Γ up to the wave that doubles the primitive cell. A point with * is interpolated, which is least sure for the lowest branches, and can make a real mode imaginary. At ζ = 0 the longitudinal modes have their shift for that direction.", "Wavevectors q are in the reciprocal axes of the conventional cell.", "The remaining notes are on the crystal's structure and ground state.", "In our tests on oxides, the gap in r²SCAN with a U missed measured ones by 0.5 eV on average, and was about as often too wide as too narrow.", "r²SCAN+U can choose the wrong magnetic order, or give one to a crystal that really has none.", "With a U, an order of the d orbitals can distort a crystal far more than it really does."], "caution": "Some of these results are doubtful; see the notes after them.", "structure": {"origin_choice": 2, "cell": {"a": 5.991, "c": 8.342}, "sites": [["Mg", "4a", 0, 0.25, 0.125], ["V", "8d", 0, 0, 0.5], ["O", "16f", 0.0083, 0.0189, 0.7396]], "relaxed_in": "r²SCAN+U (U = 1 eV on V)", "starting_structure": "a measured one from the Crystallography Open Database"}, "values": {"has_imaginary_modes": false, "highest_frequency_cm-1": 699, "optical_frequencies_at_gamma_cm-1": [182, 182, 198, 213, 218, 218, 258, 273, 301, 301, 304, 359, 362, 362, 396, 396, 405, 406, 406, 411, 413, 420, 420, 424, 443, 443, 472, 472, 520, 520, 529, 577, 603, 603, 606, 617, 617, 622, 675], "highest_longitudinal_frequency_at_gamma_cm-1": 699, "frequencies_at_zone_boundary_cm-1": {"q = (1/2, 0, 1/2)": [109, 113, 157, 166, 180, 213, 220, 227, 238, 253, 272, 277, 326, 340, 344, 365, 372, 373, 378, 381, 400, 405, 408, 414, 420, 424, 432, 446, 476, 481, 517, 528, 535, 550, 584, 588, 598, 602, 616, 626, 678, 693], "q = (0, 0, 1)": [144, 145, 159, 162, 225, 225, 232, 239, 249, 249, 294, 296, 306, 306, 342, 342, 374, 374, 386, 388, 400, 400, 418, 418, 435, 436, 440, 440, 452, 452, 544, 552, 552, 553, 583, 584, 600, 608, 633, 633, 646, 646], "q = (1/2, 1/2, 0)": [146, 149, 149, 150, 215, 221, 229, 230, 244, 249, 295, 296, 302, 306, 338, 340, 368, 369, 383, 383, 390, 396, 418, 419, 436, 437, 439, 439, 441, 443, 550, 551, 559, 560, 574, 579, 600, 600, 638, 642, 645, 655]}, "dispersion_cm-1": {"(ζ, 0, 0)": {"ζ = 0": [0, 0, 0, 182, 182, 198, 213, 218, 228, 258, 273, 301, 301, 304, 359, 362, 362, 396, 396, 405, 406, 407, 411, 413, 420, 424, 427, 443, 472, 472, 520, 520, 529, 551, 577, 603, 604, 606, 617, 622, 675, 689], "ζ = 1/2*": [102, 127, 172, 176, 193, 211, 214, 223, 228, 247, 260, 287, 321, 344, 355, 359, 371, 373, 374, 382, 401, 405, 410, 418, 419, 427, 437, 445, 459, 466, 527, 534, 541, 548, 582, 595, 596, 601, 624, 632, 663, 680], "ζ = 1": [144, 145, 159, 162, 225, 225, 232, 239, 249, 249, 294, 296, 306, 306, 342, 342, 374, 374, 386, 388, 400, 400, 418, 418, 435, 436, 440, 440, 452, 452, 544, 552, 552, 553, 583, 584, 600, 608, 633, 633, 646, 646]}, "(ζ, ζ, 0)": {"ζ = 0": [0, 0, 0, 182, 182, 198, 213, 218, 228, 258, 273, 301, 301, 304, 359, 362, 362, 396, 396, 405, 406, 407, 411, 413, 420, 424, 427, 443, 472, 472, 520, 520, 529, 551, 577, 603, 604, 606, 617, 622, 675, 689], "ζ = 1/4*": [83, 90, 146, 173, 185, 200, 216, 236, 239, 249, 255, 289, 292, 331, 362, 365, 368, 377, 390, 398, 399, 404, 406, 415, 420, 426, 432, 442, 459, 463, 530, 532, 542, 551, 575, 599, 602, 611, 621, 622, 668, 680], "ζ = 1/2": [146, 149, 149, 150, 215, 221, 229, 230, 244, 249, 295, 296, 302, 306, 338, 340, 368, 369, 383, 383, 390, 396, 418, 419, 436, 437, 439, 439, 441, 443, 550, 551, 559, 560, 574, 579, 600, 600, 638, 642, 645, 655]}, "(0, 0, ζ)": {"ζ = 0": [0, 0, 0, 182, 182, 198, 214, 218, 218, 258, 281, 301, 301, 304, 359, 362, 362, 396, 405, 406, 406, 410, 413, 420, 420, 421, 443, 443, 466, 472, 521, 521, 529, 529, 577, 603, 603, 617, 617, 622, 675, 699], "ζ = 1/2*": [88, 93, 146, 175, 177, 211, 216, 232, 240, 241, 276, 286, 288, 332, 366, 369, 372, 380, 392, 395, 398, 405, 411, 424, 425, 428, 440, 450, 456, 461, 533, 534, 535, 535, 594, 596, 602, 610, 613, 623, 667, 687], "ζ = 1": [144, 145, 159, 162, 225, 225, 232, 239, 249, 249, 294, 296, 306, 306, 342, 342, 374, 374, 386, 388, 400, 400, 418, 418, 435, 436, 440, 440, 452, 452, 544, 552, 552, 553, 583, 584, 600, 608, 633, 633, 646, 646]}}, "density_of_states": {"bin_width_cm-1": 40, "percent_of_modes": [0, 1, 2, 3, 7, 9, 5, 4, 7, 13, 15, 7, 0, 9, 7, 7, 4, 1]}, "mean_frequency_cm-1": 398, "mean_frequency_by_element_cm-1": {"Mg": 349, "V": 292, "O": 464}, "debye_temperature_of_the_mean_frequency_K": 764, "widest_gap_cm-1": 36, "branch_groups": [{"branches": 30, "range_cm-1": [0, 481], "kinetic_energy_percent": {"O": 46, "V": 37, "Mg": 17}}, {"branches": 4, "range_cm-1": [517, 561], "kinetic_energy_percent": {"O": 84, "V": 11}}, {"branches": 8, "range_cm-1": [571, 699], "kinetic_energy_percent": {"O": 85}}], "zero_point_energy_meV_per_atom": 74.1, "vibrational_free_energy_meV_per_atom": {"50 K": 74, "100 K": 73, "200 K": 68, "298 K": 56, "600 K": -15, "1000 K": -164}, "vibrational_entropy_J_per_K_mol_atoms": {"50 K": 0.4, "100 K": 2.2, "200 K": 8.5, "298 K": 14.9, "600 K": 29.5, "1000 K": 41.6}, "isochoric_heat_capacity_J_per_K_mol_atoms": {"50 K": 1.1, "100 K": 5.0, "200 K": 13.5, "298 K": 18.2, "600 K": 22.9, "1000 K": 24.2}, "isochoric_specific_heat_at_298_K_J_per_g_K": 0.671, "mean_on_site_force_constant_N_per_m": {"Mg": 197, "V": 309, "O": 220}, "rms_displacement_along_one_axis_at_298_K_Å": {"Mg": 0.07, "V": 0.062, "O": 0.07}, "rms_displacement_along_one_axis_at_0_K_Å": {"Mg": 0.048, "V": 0.038, "O": 0.052}, "rms_displacement_by_axis_at_298_K_Å": {"Mg": {"c": 0.07, "perpendicular to c": 0.07}, "V": {"c": 0.062, "perpendicular to c": 0.062}, "O": {"c": 0.069, "perpendicular to c": 0.071}}}, "ground_state": {"method": "r²SCAN+U", "program": "dft", "energy_above_hull_meV_per_atom": 0, "magnetic_order": "antiferromagnetic"}, "notes_on_the_results": {"notes": ["The zone's boundary is listed only where a wave doubles the cell. The softest mode there has 61% of its kinetic energy on V and 33% on O.", "The forces are those of its calculated antiferromagnetic order at 0 K.", "Its d or f orbitals are ordered, and how its modes split depends on which of their states the search found.", "The remaining notes are on the crystal's structure and ground state.", "The crystal's relaxation began in space group Fd-3m with 14 atoms in the primitive cell, and didn't keep that symmetry."]}, "run_times": {"this_property": ["r²SCAN+U single point, 97 runs (spin-polarised): from 59 s (28 atoms, 108 k-points) to 14 min (56 atoms, 54 k-points) on 16 vCPUs, summing to 8.4 h.", "PBEsol+U single point, 2 runs (28 atoms, 36 k-points, spin-polarised): 27 to 38 s each on 4 vCPUs (AMD EPYC).", "PBEsol+U search for the lowest filling of the orbitals (28 atoms, 8 k-points, spin-polarised, light settings): 93 s on 4 vCPUs (AMD EPYC).", "PBEsol+U relaxation, 2 runs (28 atoms, spin-polarised): 51 s (36 k-points, 8 steps) and 2.0 min (150 k-points, 2 steps) on 16 vCPUs.", "PBEsol+U single point with band energies, 2 runs (28 atoms, 150 k-points, spin-polarised): 78 s (bands at 24 k-points) and 1.7 min (bands at 54 k-points) on 16 vCPUs (AMD EPYC).", "PBEsol+U DFPT permittivity and Born charges with their ground state (28 atoms, 64 k-points, 64-point k-mesh for the field's response in a reduced basis, spin-polarised): 3.6 min on 16 vCPUs (AMD EPYC).", "phonopy, phonon spectrum and thermal properties from given force constants (14 atoms): 9 s on 4 vCPUs (AMD EPYC).", "phonopy, phonon density of states from given force constants (14 atoms): 5 s on 4 vCPUs (AMD EPYC).", "phonopy, phonon dispersion from given force constants (14 atoms): 2 s on 4 vCPUs (AMD EPYC).", "Together these used 138 vCPU-hours."]}}